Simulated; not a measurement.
{"formula": "HoRh", "space_group": "Pm-3m", "property": "surface energy and work function", "of": {"face": "(1 1 1)", "terminations": ["Rh, with Ho at 0.98 Å beneath it as cut", "Ho, with Rh at 0.98 Å beneath it as cut"]}, "method": {"name": "r²SCAN on a slab", "program": "our DFT code", "known_error": "In our r²SCAN tests, work functions were 0.2 eV too low on average and up to 0.7 (37 faces of 16 crystals), and five elements' mean surface energies within 21% of measurement; compounds' are untested."}, "notes": ["The surface stress is rough: in our test on one face of a metal, it went from 0.8 to 1.9 N/m with the mesh and the thickness.", "The cut breaks 30.3 Ho–Rh (2.93 Å), 15.1 Ho–Ho (3.38 Å) and 15.1 Rh–Rh (3.38 Å) bonds per nm², for the two new faces together.", "The slab's two sides differ, so its energy and stress are their means, and any pair of numbers is in the order of the terminations.", "The slab is bare and stoichiometric. A learned potential (PET-OMat) chose its cut and starting positions, from which r²SCAN relaxed it, with its middle held. A reconstruction may have been missed, and no other thickness was tried.", "The remaining notes are on the crystal's structure and ground state.", "Ho is calculated as trivalent, with its 4f electrons held in the core, so their moment and levels are left out. Its PAW file is pslibrary's, regenerated with an added f projector that was set by agreement with VASP."], "values": {"mean_surface_energy_J_per_m2": 1.64, "work_function_eV": [3.88, 2.64], "mean_tensile_surface_stress_averaged_over_directions_N_per_m": 2.2, "outer_atoms_move_out_from_slab_middle_A": [{"Rh": -0.44}, {"Ho": -0.06}]}, "structure": {"cell": {"a": 3.381}, "sites": [["Ho", "1a", 0, 0, 0], ["Rh", "1b", 0.5, 0.5, 0.5]], "relaxed_in": "r²SCAN", "starting_structure": "a measured one from the Crystallography Open Database", "slab": {"atoms": 16, "thickness_A": 15.6, "surface_cell": {"a": 4.78, "b": 4.78, "gamma": 60.0}}}, "ground_state": {"method": "r²SCAN", "program": "our DFT code", "energy_above_hull_meV_per_atom": 0, "magnetic_order_without_4f_moments": "none"}, "notes_on_the_results": {"notes": ["Another cut of this face gives 1.59 J/m²."]}, "run_times": {"this_property": ["The learned potential PET-OMat, first guess at the structure, which DFT may not use (2 atoms): 9 s on 4 vCPUs (AMD EPYC).", "The learned potential PET-OMat, screening and relaxations of candidate slabs, 3 runs (at most 112 atoms): from 13 s (1 face) to 42 s (7 faces) on 16 vCPUs, summing to 73 s.", "Our DFT code, r²SCAN relaxation in a fixed cell, 6 runs (cell with vacuum): from 14 s (20 atoms, 64 k-points, 4 steps) to 63 s (32 atoms, 40 k-points, 6 steps) on 16 vCPUs (AMD EPYC), summing to 2.4 min.", "Our DFT code, r²SCAN single point, 5 runs (cell with vacuum): from 19 s (14 atoms, 192 k-points) to 61 s (32 atoms, 84 k-points) on 16 vCPUs (AMD EPYC), summing to 2.4 min.", "Our DFT code, r²SCAN single point, 6 runs: from 10 s (2 atoms, 5,120 k-points) to 1.7 min (4 atoms, 2,856 k-points) on 4 vCPUs (AMD EPYC), summing to 3.4 min.", "Together these used 1.8 vCPU-hours.", "These runs were for 6 cuts of its faces together."]}}